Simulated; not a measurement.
{"formula": "NaTl5Br6", "space_group": "C2/m", "property": "spin–orbit splittings at the band edges", "method": {"name": "r²SCAN with spin–orbit coupling", "program": "dft", "known_error": "In our tests on 11 semiconductors with no atom heavier than tellurium, r²SCAN's split-off energies were typically 5% under the measured ones (in Carrier and Wei, arXiv:cond-mat/0403409), while its gaps are usually too narrow, and its spin splittings have had only one test against measurement (Sakano et al., arXiv:1205.3005)."}, "notes": ["The bands, and so the gap, were made self-consistent with spin–orbit coupling, with no atom moved.", "The crystal has an inversion, which with time reversal keeps every level twofold, so no band's spins are split.", "Coordinates of k are in the reciprocal axes of the conventional cell.", "The remaining notes are on the crystal's structure and ground state.", "Without spin–orbit coupling, the gap in r²SCAN+rVV10 of a halide of Tl or Pb is typically about 10% too narrow.", "With spin–orbit coupling a gap in r²SCAN+rVV10 is usually too narrow, so it needn't be nearer the real one than the gap without."], "structure": {"cell": {"a": 8.046, "b": 13.568, "c": 7.907, "beta": 108.93}, "sites": [["Na", "2a", 0, 0, 0], ["Tl", "2d", 0, 0.5, 0.5], ["Tl", "4g", 0, 0.3375, 0], ["Tl", "4h", 0, 0.176, 0.5], ["Br", "4i", 0.223, 0, 0.7452], ["Br", "8j", 0.2273, 0.154, 0.2284]], "relaxed_in": "r²SCAN+rVV10", "starting_structure": "a calculated one from the Alexandria database"}, "values": {"r²SCAN_gap_without_the_coupling_eV": 2.7, "r²SCAN_gap_with_the_coupling_eV": 2.45, "valence_top_at": "zone-boundary point k = (0, 1, 0)", "conduction_bottom_at": "zone-boundary point k = (0.5, 0.5, −0.5)", "valence_spin_splitting_meV": 0, "valence_spin_splitting_coefficient_α_eV_Å": 0, "conduction_spin_splitting_meV": 0, "conduction_spin_splitting_coefficient_α_eV_Å": 0}, "ground_state": {"method": "r²SCAN+rVV10", "program": "dft", "energy_above_hull_meV_per_atom": 35, "magnetic_order": "none"}, "notes_on_the_results": {"notes": ["Without the coupling, neither edge is a threefold level that lies clear of the other bands, so no split-off energy is given."]}, "run_times": {"this_property": ["r²SCAN single point, 2 runs (12 atoms): 8 s (3×3×3 k-mesh) and 20 s (96 k-points) on 4 vCPUs (Intel Xeon).", "r²SCAN single point with band energies, 2 runs (12 atoms, 3×3×3 k-mesh): 8 s (bands at 45 k-points) and 10 s (bands at 80 k-points) on 16 vCPUs (Intel Xeon).", "r²SCAN+SOC single point with band energies (12 atoms, 3×3×3 k-mesh, with a search for the band edges over many further k-points): 10 s on 16 vCPUs (Intel Xeon).", "Together these used 9.3 vCPU-minutes."]}}